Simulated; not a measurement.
{"formula": "BaSr2PbF8", "space_group": "I4/mmm", "property": "band gap", "method": {"name": "HSE06, without phonons or spin–orbit coupling, but for the values that name the coupling", "program": "dft", "known_error": "In our tests on ten halides of Tl or Pb, HSE06 without spin–orbit coupling missed the measured gap by 0.3 eV on average, either way."}, "notes": ["The change that spin–orbit coupling makes to the gap is from HSE06 made self-consistent with it.", "In our tests on five halides of Tl or Pb, HSE06's gap with the coupling was 0.4 to 1.0 eV narrower than the measured one.", "Coordinates of k are in the reciprocal axes of the conventional cell."], "structure": {"cell": {"a": 5.913, "c": 11.898}, "sites": [["Ba", "2a", 0, 0, 0], ["Sr", "4d", 0, 0.5, 0.25], ["Pb", "2b", 0, 0, 0.5], ["F", "16m", 0.2445, 0.2445, 0.3697]], "relaxed_in": "r²SCAN", "starting_structure": "a calculated one, made by putting other elements into a structure from the Materials Project or the Crystallography Open Database and relaxing it with the learned potential PET-OMat"}, "values": {"band_gap_eV": 6.78, "gap_type": "indirect", "valence_top_at": "zone-boundary point k = (0.5, 0.5, 0.5)", "conduction_bottom_at": "zone-boundary point k = (0.5, 0, 0.5)", "least_direct_gap_eV": 6.97, "least_direct_gap_at": "zone-boundary point k = (0.5, 0, 0.5)", "band_gap_with_spin_orbit_eV": 6.2, "least_direct_gap_with_spin_orbit_eV": 6.32}, "ground_state": {"method": "r²SCAN", "program": "dft", "energy_above_hull_meV_per_atom": 10, "band_gap_eV": 5.79, "band_gap_with_spin_orbit_eV": 5.24, "magnetic_order": "none"}, "run_times": {"this_property": ["HSE06 single point with band energies, 2 runs (12 atoms): 6 s (16 k-points, bands at 2 k-points) and 9 s (32 k-points, bands at 4 k-points) on 16 vCPUs (AMD EPYC).", "HSE06+SOC single point with band energies (12 atoms, 16 k-points, bands at 2 k-points): 73 s on 16 vCPUs (Intel Xeon).", "Together these used 23 vCPU-minutes."]}}